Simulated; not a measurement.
{"formula": "Cs2HfCl4F2", "space_group": "C2/m", "property": "effective masses", "method": {"name": "r²SCAN+rVV10 without spin–orbit coupling or phonons, as the bare bands' conductivity masses, averaged over each edge's carriers at 300 K", "program": "The DFT code and BoltzTraP2 26.3.1", "known_error": "In our tests against HSE06 with spin–orbit coupling, r²SCAN's mean masses were 8% off for the electrons of 12 semiconductors and 13% off for the holes of nine, which were mostly too light."}, "notes": ["A carrier's mass is the harmonic mean over directions.", "The distance to the next band is the least at one k-point, among the states within 0.1 eV of the edge.", "Values are capped at 50 mₑ. A heavier mass is only rough, and the interpolation's noise can make it far too light.", "Coordinates of k are in the reciprocal axes of the conventional cell.", "The remaining notes are on the crystal's structure and ground state.", "The gap of a halide in r²SCAN+rVV10 is typically 25 to 35% too narrow, by our tests."], "structure": {"cell": {"a": 9.927, "b": 10.224, "c": 7.145, "beta": 134.58}, "sites": [["Cs", "4g", 0, 0.2167, 0], ["Hf", "2c", 0, 0, 0.5], ["Cl", "4h", 0, 0.2419, 0.5], ["Cl", "4i", 0.2854, 0, 0.9773], ["F", "4i", 0.1519, 0, 0.4164]], "relaxed_in": "r²SCAN+rVV10", "starting_structure": "a calculated one, made by putting other elements into a structure from the Materials Project or the Crystallography Open Database and relaxing it with the learned potential PET-OMat"}, "values": {"electron_mass_mₑ": 2.6, "electron_masses_by_direction_mₑ": {"normal to the ab plane": 1.7, "along b": 1.7, "along a": "over 50"}, "electron_density_of_states_mass_mₑ": 5.1, "effective_density_of_conduction_states_at_300_K_per_cm3": 2.9e+20, "conduction_bottom_at": "zone-boundary point k = (1, 0, −0.5)", "distance_to_the_next_conduction_band_eV": 0.9, "hole_mass_mₑ": 2.3, "hole_masses_by_direction_mₑ": {"normal to the ab plane": 1.5, "along b": 1.6, "along a": "over 50"}, "hole_density_of_states_mass_mₑ": 3.6, "effective_density_of_valence_states_at_300_K_per_cm3": 1.7e+20, "valence_top_at": "Γ", "distance_to_the_next_valence_band_eV": 0.22}, "ground_state": {"method": "r²SCAN+rVV10", "program": "dft", "energy_above_hull_meV_per_atom": 36, "magnetic_order": "none"}, "notes_on_the_results": {"notes": ["Electrons, whose edge lies at the zone-boundary point k = (1, 0, −0.5): 1.71 mₑ normal to the ab plane, 1.72 along b and 390 along a, with a harmonic mean of 2.56. Their density-of-states mass, with all bands and valleys, is 5.12 mₑ. At the edge's own wavevector, the next band lies 1.12 eV higher. Among the states within 0.1 eV of the edge, that vertical distance falls to about 0.90 eV.", "Holes, whose edge lies at Γ: 1.49 mₑ normal to the ab plane, 1.56 along b and 64 along a, with a harmonic mean of 2.26. Their density-of-states mass, with all bands and valleys, is 3.65 mₑ. At the edge's own wavevector, the next band lies 0.31 eV lower. Among the states within 0.1 eV of the edge, that vertical distance falls to about 0.22 eV."]}, "run_times": {"this_property": ["r²SCAN+rVV10 single point with band energies, 5 runs (9 atoms, 48 k-points): from 10 s to 28 s (both of those: bands at 320 k-points) on 16 vCPUs, summing to 93 s.", "BoltzTraP2, band interpolation and Boltzmann transport (9 atoms, 4 bands, 549 irreducible k-points): 5 s on 4 vCPUs (Intel Xeon).", "Together these used 25 vCPU-minutes."]}}